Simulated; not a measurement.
{"formula": "LiCa4B3N6", "space_group": "Im-3m", "property": "surface energy and band edges", "of": {"face": "(3 2 1)", "terminations": ["N, with N at 0.59 Å, LiCa2B at 0.71 Å and N at 1.30 Å beneath it as cut", "N, with N at 0.71 Å and Ca2B2 at 1.07 Å beneath it as cut"]}, "method": {"name": "r²SCAN on a slab", "program": "dft"}, "notes": ["The cut isn't flat, but goes round some atoms.", "The cut breaks 19.2 Ca–N (2.54 Å) and 6.4 Li–N (2.21 Å) bonds per nm², for the two new faces together.", "The slab's two sides differ, so its energy and stress are their means, and any pair of numbers is in the order of the terminations.", "The slab is bare and stoichiometric. A learned potential (PET-OMat) chose its cut.", "The remaining notes are on the crystal's structure and ground state.", "The gap in r²SCAN is typically 20 to 30% too narrow, by our tests."], "caution": "Some of these results are doubtful; see the notes after them.", "structure": {"cell": {"a": 7.085}, "sites": [["Li", "2a", 0, 0, 0], ["Ca", "8c", 0.25, 0.25, 0.25], ["B", "6b", 0, 0.5, 0.5], ["N", "12e", 0.312, 0, 0]], "relaxed_in": "r²SCAN", "starting_structure": "a measured one from the Crystallography Open Database", "slab": {"atoms": 126, "thickness_A": 17.0, "surface_cell": {"a": 6.14, "b": 15.44, "gamma": 97.6}}}, "values": {"mean_surface_energy_J_per_m2": null, "ionisation_energy_eV": null, "electron_affinity_eV": null}, "ground_state": {"method": "r²SCAN", "program": "dft", "energy_above_hull_meV_per_atom": 0, "magnetic_order": "none"}, "notes_on_the_results": {"notes": ["As cut, the slab has an electric field inside, from a polar cut or from charge that passes between its sides, and it wasn't relaxed. Another termination of this face needn't have one. Such a field tilts a slab's levels, and makes its energy depend on its thickness. So its figures are unreliable, and none is given as a value."], "on_the_method": {"known_error": "None applies, since it gives no value."}}, "run_times": {"this_property": ["The learned potential PET-OMat, first guess at the structure, which DFT may not use (14 atoms): 8 s on 4 vCPUs (AMD EPYC).", "The learned potential PET-OMat, screening and relaxations of candidate slabs, 5 runs (at most 128 atoms): from 2.9 min (1 face) to 5.6 min (8 faces) on 16 vCPUs, summing to 20 min.", "r²SCAN single point, 12 runs: from 15 s (70 atoms, 9 k-points, cell with vacuum) to 6.8 min (112 atoms, 64 k-points, cell with vacuum) on 16 vCPUs, summing to 23 min.", "r²SCAN single point, 5 runs: from 6 s (14 atoms, 80 k-points) to 24 s (42 atoms, 9 k-points, cell with vacuum) on 4 vCPUs (AMD EPYC), summing to 85 s.", "r²SCAN single point, 4 runs (14 atoms): from 4 s (63 k-points) to 2.6 min (1,260 k-points) on 4 vCPUs, summing to 3.9 min.", "r²SCAN single point (14 atoms, 1,242 k-points): 45 s on 16 vCPUs (AMD EPYC).", "r²SCAN relaxation in a fixed cell, 4 runs (9 k-points, cell with vacuum): from 17 s (42 atoms, 5 steps) to 2.0 min (112 atoms, 8 steps) on 16 vCPUs (AMD EPYC), summing to 3.4 min.", "r²SCAN single point with band energies, 2 runs (9 k-points, cell with vacuum): 29 s (70 atoms, bands at 10 k-points) and 1.9 min (112 atoms, bands at 15 k-points) on 16 vCPUs (AMD EPYC).", "r²SCAN single point with band energies, 2 runs (14 atoms, bands at 1 k-point): 4 s (4×4×4 k-mesh) and 4 s (32 k-points) on 4 vCPUs (AMD EPYC).", "HSE06 single point with band energies (14 atoms, 4×4×4 k-mesh, bands at 1 k-point): 10 s on 16 vCPUs (AMD EPYC).", "HSE06 single point (42 atoms, 4 k-points, cell with vacuum): 23 s on 16 vCPUs (AMD EPYC).", "Together these used 14 vCPU-hours.", "These runs were for 5 cuts of its faces together."]}}